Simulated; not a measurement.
{"formula": "Bi4Si3O12", "space_group": "I-43d", "property": "the electronic and static permittivities, Born charges and optical vibrations at Γ", "method": {"name": "the dielectric response, starting from the crystal as relaxed in HSEsol", "program": "our DFT code", "run_in": "HSEsol", "as_run": ["Our DFT code calculated the response to a field and the vibrations at Γ by perturbation theory in HSEsol, for the relaxed crystal. The force constants come from a coarser k-mesh than usual, and are corrected by the change that r²SCAN shows between the two."], "by_quantity": ["birefringence: HSEsol, of the electrons alone, at long wavelengths; in size", "refractive index: HSEsol, of the electrons alone, at long wavelengths"], "in_general": "Perturbation theory gives the electronic permittivity and, except in most magnets, the Born charges. Where it can't take the ground state's functional, another stands in. Harmonic vibrations give the ions' part. Against measurements, r²SCAN's electronic permittivity was typically 5% off (HSE06's 2%), at worst 31% high or 66% low, and the top frequency 3%. Across 120 crystals, r²SCAN's static permittivity was typically 4% off below 20, and 21% above. Our DFT code gives the electrons' response and force constants. A repeat uses VASP. Our own scripts take slopes where runs give only forces or Berry phases, impose symmetry and sum rules, find the modes, and apply Gonze and Lee's formulas."}, "notes": ["Our DFT code calculated the response to a field and the vibrations at Γ by perturbation theory in HSEsol, for the relaxed crystal. The force constants come from a coarser k-mesh than usual, and are corrected by the change that r²SCAN shows between the two."], "structure": {"cell": {"a": 10.235}, "sites": [["Bi", "16c", 0.0844, 0.0844, 0.0844], ["Si", "12a", 0.375, 0, 0.25], ["O", "48e", 0.0377, 0.1181, 0.6897]], "relaxed_in": "HSEsol", "starting_structure": "a measured one from the Crystallography Open Database"}, "values": {"electronic_permittivity": 3.77, "static_permittivity": 14.7, "refractive_index": 1.942, "birefringence": 0, "lowest_optical_vibration_at_Γ_in_cm⁻¹": 56, "highest_vibration_at_Γ_without_the_longitudinal_shift_in_cm⁻¹": 1002, "highest_vibration_at_Γ_with_the_longitudinal_shift_in_cm⁻¹": 1016}, "notes_on_the_results": {"notes": ["Electronic permittivity ε∞, with the ions held: 3.77. Well below the gap and above the vibrations, the mean gives a refractive index of 1.942.", "Born charges in e, as means over directions: Bi +4.26 (principal values +3.58, +4.60 and +4.60), Si +3.67, O −2.34 (principal values −3.47, −2.37 and −1.16).", "Static permittivity, with the ions free and the cell held: 14.7. Of the 11.0 that the ions add to the mean, 6.44 comes from the vibration at 174 cm⁻¹ (kinetic energy 66% O, 18% Bi and 16% Si) and 0.92 from that at 213 cm⁻¹ (90% O). The lowest vibration that adds 0.1 or more is at 69 cm⁻¹ (89% Bi), and adds 0.87. The polar vibrations' mean frequency, weighted by what each adds and taken over inverse squares, is 156 cm⁻¹.", "Optical vibrations at Γ, without the longitudinal shift, run from 56 to 1002 cm⁻¹, and number 111. The lowest one's kinetic energy is 85% Bi and 13% O, and the highest one's 61% O and 39% Si. With the field that a long polar wave brings, the highest frequency in any direction is 1016 cm⁻¹."]}, "run_times": {"this_calculation": ["Our DFT code, HSEsol DFPT Γ-point phonons with their ground state (38 atoms, 2×2×2 k-mesh): 15 min on 32 vCPUs (Intel Xeon).", "Our DFT code, r²SCAN DFPT Γ-point phonons with their ground state, 2 runs (38 atoms): 2.5 min (2×2×2 k-mesh) and 4.0 min (3×3×3 k-mesh) on 16 vCPUs (AMD EPYC).", "Our DFT code, HSEsol single point (38 atoms, 2×2×2 k-mesh): 34 s on 16 vCPUs (AMD EPYC).", "Our DFT code, HSEsol DFPT permittivity and Born charges with their ground state (38 atoms, 2×2×2 k-mesh): 3.2 min on 32 vCPUs (Intel Xeon).", "Together these used 12 vCPU-hours."]}}